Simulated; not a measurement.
{"formula": "Zr3NiGa3", "space_group": "C2/m", "property": "orbital make-up of the electronic states", "method": {"name": "r²SCAN, with Löwdin's projections of the states", "program": "our DFT code", "known_error": "In our tests on 61 crystals, our DFT code and VASP agreed within 0.05 eV on a centre and 1 point on a share nine times in ten, but another choice of orbitals often changes a share by 10 to 60% of itself, and typically moves a centre by 0.1 eV, or by 0.3 for an early metal's d and 0.7 for a metal's p."}, "notes": ["Our DFT code projects the states on free atoms' orbitals, made orthogonal by Löwdin's method, and our own script averages over energy, so counts and shares are approximate.", "A shell's centre is the mean energy of the middle 80% of its filled states, over all its element's atoms, and its marks are the means around their 10% and 90% points. Its count includes its share of the bonds, so a formally empty shell has one too.", "Energies are from the Fermi level, and states are counted down to −12 eV, or −17 for Zr 4d, Ga 4s and Ga 4p. A shell may have gaps between its marks, so its centre is a mean and needn't be a level. Weight in a distant band can pull a mark far out, and the centre too.", "Densities of states are of both spins, and are converged to about 5%, except beside narrow peaks and in dips. Those at the Fermi level are averaged over about 0.1 eV, so beside a steep edge they take in its tail.", "The rest of the states lies in shells that aren't named, such as most elements' outer s, or in no orbital, as between the atoms. Most metals' empty p shells aren't projected on, so their neighbours' counts and shares take in part of that weight."], "values": {"filled_shells": {"Zr 4d": {"electrons_per_atom": 3.0, "centre_eV": -1.72, "lower_mark_eV": -5.3, "upper_mark_eV": -0.3}, "Ni 3d": {"electrons_per_atom": 8.8, "centre_eV": -2.09, "lower_mark_eV": -3.0, "upper_mark_eV": -1.0}, "Ga 4s": {"electrons_per_atom": 1.1, "centre_eV": -6.7, "lower_mark_eV": -8.7, "upper_mark_eV": -3.0}, "Ga 4p": {"electrons_per_atom": 2.5, "centre_eV": -2.45, "lower_mark_eV": -6.0, "upper_mark_eV": -0.7}}, "states_at_the_fermi_level_per_eV_per_atom": 0.63, "mean_states_per_eV_per_atom_in_ranges_from_the_fermi_level": {"−1.5 to 0 eV": 0.89, "−0.3 to 0 eV": 0.59, "0 to 0.3 eV": 0.74, "0 to 1.5 eV": 0.49}, "shares_at_the_fermi_level_percent": {"Zr 4d": 67, "Ni 3d": 14, "Ga 4p": 14, "Ga 4s": 1, "the rest": 4}, "states_at_the_fermi_level_per_eV_per_atom_of_its_element": {"Zr 4d": 0.99, "Ni 3d": 0.63, "Ga 4s": 0.012, "Ga 4p": 0.2}}, "structure": {"cell": {"a": 10.052, "b": 3.975, "c": 13.22, "beta": 109.5}, "sites": [["Zr", "4i", 0.0251, 0, 0.3787], ["Zr", "4i", 0.1059, 0, 0.9222], ["Zr", "4i", 0.2397, 0, 0.2303], ["Ni", "4i", 0.2619, 0, 0.6097], ["Ga", "4i", 0.3608, 0, 0.458], ["Ga", "4i", 0.3839, 0, 0.9247], ["Ga", "4i", 0.4744, 0, 0.7673]], "relaxed_in": "r²SCAN", "starting_structure": "a calculated one from the Alexandria database"}, "ground_state": {"method": "r²SCAN", "program": "our DFT code", "energy_above_hull_meV_per_atom": 37, "magnetic_order": "none"}, "notes_on_the_results": {"notes": ["Within 1.5 eV of the Fermi level the density of states, per eV and atom and averaged over about 0.1 eV, is highest (1.11) at −1.45 eV. It stays above half of that from −2.98 to +0.33 eV, which reaches beyond those 1.5 eV. Within 1.5 eV of the Fermi level it is lowest (0.31) at +1.40 eV."]}, "run_times": {"this_property": ["Our DFT code, r²SCAN single point with density of states (14 atoms, 10×10×10 k-mesh, 18×18×18 k-mesh for the density of states): 5.1 min on 16 vCPUs (AMD EPYC)."]}}